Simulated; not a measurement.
{"formula": "Ca2ZrMoO6", "space_group": "P2_1/c", "property": "electronic permittivity and Born charges", "method": {"name": "HSE06 perturbation theory, with the ions held, on the structure from r²SCAN+U (U = 2.7 eV on Mo), in its magnetic order and averaged over that order's domains", "program": "dft", "known_error": "In our tests of HSE06 on 15 magnetic insulators, beside four in which it gave no value or didn't finish, the electronic permittivity was typically 6% from the measured one, and no crystal's mean error was much over 10%, except in two compounds of Eu, whose values were 20 and 51% too high, but no tested crystal had a moment on a 4d or 5d metal."}, "notes": ["The indices and the reflectance, at normal incidence, hold well below the gap and above the vibrations, and the polarisability is by Clausius and Mossotti's relation. A single permittivity is a mean over directions, and the single index and the reflectance follow from the mean electronic permittivity. The principal indices are listed lowest first, and the birefringence is their spread.", "Tensors have x along a and y in the plane of a and b, and a Born tensor is that of the atom at its site's listed position, with a row for each direction of the field. An element's sites are numbered in the structure's order.", "The structure's stability wasn't tested in HSE06.", "The remaining notes are on the crystal's structure and ground state.", "The gap in r²SCAN+U may be too narrow, but a U on Mo or W can also open a gap in a crystal that is really a metal.", "r²SCAN+U can choose the wrong magnetic order, or give one to a crystal that really has none."], "caution": "Some of these results are doubtful; see the notes after them.", "values": {"electronic_permittivity": 4.75, "refractive_index": 2.18, "principal_refractive_indices": [2.145, 2.197, 2.197], "birefringence": 0.052, "reflectance_below_the_gap": 0.138, "electronic_polarisability_Å3_per_formula_unit": 16.5, "electronic_permittivity_tensor": [[4.6, 0, 0.01], [0, 4.83, 0], [0.01, 0, 4.83]], "born_charges_e": [{"site": "Ca", "mean": 2.44, "tensor": [[2.45, -0.02, -0.04], [-0.27, 2.48, 0.07], [0.02, 0.11, 2.4]]}, {"site": "Zr", "mean": 6.14, "tensor": [[5.97, -0.55, 0.92], [0.51, 6.31, -0.05], [-0.72, 0.17, 6.14]]}, {"site": "Mo", "mean": 5.22, "tensor": [[4.67, -1.02, -0.28], [-0.52, 5.3, 0.18], [0.5, -0.13, 5.69]]}, {"site": "O1", "mean": -2.74, "tensor": [[-1.85, 0.07, -0.16], [-0.05, -1.66, -0.01], [-0.04, 0.07, -4.71]]}, {"site": "O2", "mean": -2.62, "tensor": [[-2.91, 1.4, -0.13], [1.22, -3.22, 0.21], [0.09, 0.11, -1.74]]}, {"site": "O3", "mean": -2.75, "tensor": [[-3.0, -1.5, 0], [-1.56, -3.4, 0.18], [0.05, 0.24, -1.86]]}]}, "structure": {"cell": {"a": 5.543, "b": 5.713, "c": 9.645, "beta": 125.28}, "sites": [["Ca", "4e", 0.2656, 0.0519, 0.7492], ["Zr", "2a", 0, 0, 0], ["Mo", "2d", 0.5, 0, 0.5], ["O", "4e", 0.1532, 0.0353, 0.2554], ["O", "4e", 0.2559, 0.7053, 0.0567], ["O", "4e", 0.3588, 0.2095, 0.0538]], "relaxed_in": "r²SCAN+U (U = 2.7 eV on Mo)", "starting_structure": "a calculated one from the Alexandria database"}, "ground_state": {"method": "r²SCAN+U", "program": "dft", "energy_above_hull_meV_per_atom": 8, "magnetic_order": "antiferromagnetic"}, "notes_on_the_results": {"notes": ["Where the gap without exact exchange is narrow or closed, as it is here, HSE06's electronic permittivity can be far off."]}, "run_times": {"this_property": ["HSE06 single point (40 atoms, 12 k-points, spin-polarised): 23 min on 16 vCPUs (Intel Xeon).", "HSE06 DFPT permittivity and Born charges with their ground state (40 atoms, 12 k-points, further k-points of its own for the field's response, spin-polarised): 12 min on 32 vCPUs (Intel Xeon).", "Together these used 13 vCPU-hours."]}}